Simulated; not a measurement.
{"formula": "Ca3Ga9Ge2", "space_group": "Immm", "property": "relaxed structure and formation energy", "method": {"name": "r²SCAN", "program": "dft", "known_error": "On alloys and other crystals with few anions or none in our tests, it missed measured formation enthalpies by 0.05 eV per atom and volumes by 1.5% on average. Its competing phases and elements may have used any of our builds. Put on one zero, their energies agreed within 0.13 meV per atom in nine of ten, but about one magnetic run in fifty ended in another state."}, "notes": ["A learned potential took the relaxation's first steps, and DFT finished it. No distortion of lower symmetry was looked for, except any that an order of spins or orbitals brings, so the crystal may be unstable against one.", "The hull is built from a list of measured and predicted phases of these elements, in the same method. Most of those were relaxed by a learned potential and then loosely by DFT, which in a few left the potential's cell as it was.", "The states at the Fermi level are averaged over about 0.1 eV.", "A label such as Ca1 counts that element's sites, in the structure's order.", "The formation energy is relative to fcc Ca, α-Ga and diamond Ge.", "Our list of phases has no other structure of this formula, so none was compared."], "structure": {"cell": {"a": 4.365, "b": 9.934, "c": 12.912}, "sites": [["Ca", "2a", 0, 0, 0], ["Ca", "4i", 0, 0, 0.3182], ["Ga", "2d", 0.5, 0, 0.5], ["Ga", "8l", 0, 0.2702, 0.1497], ["Ga", "8l", 0, 0.3741, 0.3369], ["Ge", "4h", 0, 0.2164, 0.5]], "relaxed_in": "r²SCAN", "before_relaxation": {"source": "a calculated one from the Alexandria database", "space_group": "Immm", "cell": {"a": 4.425, "b": 10.046, "c": 13.024}, "sites": [["Ca", "2a", 0, 0, 0], ["Ca", "4i", 0, 0, 0.3162], ["Ga", "2d", 0.5, 0, 0.5], ["Ga", "8l", 0, 0.2713, 0.1485], ["Ga", "8l", 0, 0.3741, 0.3363], ["Ge", "4h", 0, 0.2147, 0.5]]}}, "values": {"formation_energy_eV_per_atom": -0.339, "energy_above_hull_meV_per_atom": 100, "cohesive_energy_eV_per_atom": 3.17, "band_gap_eV": 0.0, "states_at_fermi_level_per_eV_per_atom": 0.33, "unenhanced_sommerfeld_coefficient_mJ_per_K2_per_mol_of_atoms": 0.79, "density_g_per_cm3": 5.3, "volume_Å3_per_atom": 20.0, "magnetic_order": "none", "dimensions_of_bonding": 3, "is_polar": false, "nearest_neighbours_Å": {"Ga–Ga": 2.5, "Ga–Ge": 2.62, "Ca–Ge": 3.18, "Ca–Ga": 3.19}, "neighbours": {"Ca1": "12 Ga (8 at 3.28 and 4 at 3.31 Å) and 4 Ge at 3.56 Å", "Ca2": "2 Ge at 3.18 Å and 12 Ga at 3.19 to 3.45 Å", "Ga1": "4 Ga at 2.99 Å, 4 Ge at 3.06 Å and 4 Ca at 3.21 Å [cuboctahedron]", "Ga2": "4 Ga (2 at 2.62, 1 at 2.63 and 1 at 2.99 Å), 2 Ge at 2.92 Å and 4 Ca (2 at 3.19, 1 at 3.31 and 1 at 3.45 Å) [2 more Ga at 3.41 Å]", "Ga3": "4 Ga (1 at 2.50, 2 at 2.62 and 1 at 2.63 Å), 1 Ge at 2.62 Å and 4 Ca (2 at 3.22 and 2 at 3.28 Å)", "Ge": "8 Ga (2 at 2.62, 4 at 2.92 and 2 at 3.06 Å) and 4 Ca (2 at 3.18 and 2 at 3.56 Å) [distorted cuboctahedron]"}, "lowest_mixture_of_other_formulas": [{"formula": "CaGa4", "space_group": "I4/mmm", "share_of_atoms": 0.663, "formation_energy_eV_per_atom": -0.422, "structure_is_from": "the Materials Project"}, {"formula": "CaGa2Ge3", "space_group": "Cmc2_1", "share_of_atoms": 0.184, "formation_energy_eV_per_atom": -0.354, "structure_is_by_analogy": true}, {"formula": "CaGaGe", "space_group": "P6_3/mmc", "share_of_atoms": 0.153, "formation_energy_eV_per_atom": -0.619, "structure_is_from": "the Materials Project"}], "energy_above_that_mixture_meV_per_atom": 100}, "notes_on_the_results": {"notes": ["No moments survive from a start with parallel spins."]}, "run_times": {"relaxation_and_ground_state": ["The learned potential PET-MAD, first guess at the structure, which DFT may not use (14 atoms): 13 s on 4 vCPUs (Intel Xeon).", "r²SCAN single point, 2 runs (14 atoms): 19 s (40 k-points, spin-polarised) and 26 s (135 k-points, light settings) on 4 vCPUs.", "r²SCAN single point, 2 runs (14 atoms): 8 s (324 k-points) and 10 s (135 k-points, spin-polarised, light settings) on 16 vCPUs.", "r²SCAN relaxation, 2 runs (14 atoms): 14 s (135 k-points, 6 steps) and 19 s (324 k-points, 5 steps) on 16 vCPUs (AMD EPYC).", "r²SCAN single point with band energies (14 atoms, 160 k-points, bands at 148 k-points): 18 s on 16 vCPUs (AMD EPYC).", "Together these used 22 vCPU-minutes."]}}